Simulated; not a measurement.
{"formula": "Zn2Al3", "space_group": "C2/m", "property": "plasma frequency and Fermi velocity", "method": {"name": "r²SCAN", "program": "The DFT code and BoltzTraP2 26.3.1", "known_error": "In our tests on 28 metals, its plasma frequencies missed the measured ones by 13% in the median and were mostly too high, most of all in the magnets Fe and FeSn, at 1.7 and 2.6 times the measured."}, "notes": ["BoltzTraP2 interpolated the bands from 8341 irreducible k-points. The sums over the Fermi surface are at 300 K, without spin–orbit coupling. The plasma frequency is Drude's, unscreened. All electrons are taken to have one mean free path λ, which isn't calculated. Correlations that make electrons heavier are left out."], "values": {"plasma_frequency_eV": 9.19, "rms_fermi_velocity_1e5_m_per_s": 12.1, "resistivity_times_mean_free_path_1e-16_ohm_m2": 7.61, "lowest_plasma_frequency_eV": 8.36, "highest_plasma_frequency_eV": 10.24, "resistivity_times_mean_free_path_along_best_axis_1e-16_ohm_m2": 6.51, "resistivity_times_mean_free_path_along_worst_axis_1e-16_ohm_m2": 8.51}, "structure": {"cell": {"a": 14.185, "b": 2.83, "c": 8.299, "beta": 109.71}, "sites": [["Zn", "4i", 0.1938, 0, 0.3625], ["Zn", "4i", 0.2867, 0, 0.1389], ["Al", "4i", 0.0235, 0, 0.7637], ["Al", "4i", 0.3976, 0, 0.9239], ["Al", "4i", 0.3998, 0, 0.4628]], "relaxed_in": "r²SCAN", "starting_structure": "a calculated one from the Alexandria database"}, "ground_state": {"method": "r²SCAN", "program": "dft", "energy_above_hull_meV_per_atom": 59, "magnetic_order": "none"}, "notes_on_the_results": {"notes": ["The plasma frequency is 10.24 eV at 7° from the normal to the bc plane, 8.87 at 7° from c and 8.36 along b, with a root mean square of 9.19. On their own k-mesh, these sums have 0.35 states per eV and atom at the Fermi level.", "The resistivity times λ is 6.51 × 10⁻¹⁶ Ω m² at 3° from the normal to the bc plane, 8.14 at 3° from c and 8.51 along b, with a harmonic mean of 7.61."]}, "run_times": {"this_property": ["r²SCAN single point with band energies, 13 runs (10 atoms, 300 k-points): from 8 s (bands at 138 k-points) to 36 s (bands at 2,085 k-points) on 16 vCPUs, summing to 4.1 min.", "BoltzTraP2, band interpolation and Boltzmann transport, 4 runs (10 atoms, 7 bands): from 15 s (138 irreducible k-points) to 67 s (2,960 irreducible k-points) on 4 vCPUs (Intel Xeon), summing to 1.9 min.", "BoltzTraP2, band interpolation and Boltzmann transport (10 atoms, 7 bands, 8,341 irreducible k-points): 3.2 min on 32 vCPUs (Intel Xeon).", "Together these used 2.9 vCPU-hours."]}}